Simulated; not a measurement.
{"formula": "Sr4GeTeBr2", "space_group": "P2/m", "property": "relaxed structure and formation energy", "method": {"name": "r²SCAN+rVV10", "program": "dft"}, "notes": ["A learned potential took the relaxation's first steps, and DFT finished it. No distortion of lower symmetry was looked for, except any that an order of spins or orbitals brings, so the crystal may be unstable against one.", "The values with spin–orbit coupling rest on a further run, with no atom moved. All the others leave it out.", "The hull is built from a list of measured and predicted phases of these elements, in the same method. Most of those were relaxed by a learned potential and then loosely by DFT, which in a few left the potential's cell as it was.", "A label such as Sr1 counts that element's sites, in the structure's order.", "Our list of phases has no other structure of this formula, so none was compared."], "caution": "Some of these results are doubtful; see the notes after them.", "values": {"formation_energy_eV_per_atom": -1.642, "energy_above_hull_meV_per_atom": 36, "cohesive_energy_eV_per_atom": 3.81, "band_gap_eV": 0.22, "gap_is_direct": true, "least_direct_gap_eV": 0.22, "density_g_per_cm3": 4.23, "volume_Å3_per_atom": 34.85, "magnetic_order": "none", "formation_energy_with_spin_orbit_eV_per_atom": -1.639, "band_gap_with_spin_orbit_eV": 0.22, "least_direct_gap_with_spin_orbit_eV": 0.22, "dimensions_of_bonding": 3, "is_polar": false, "nearest_neighbours_Å": {"Sr–Ge": 3.01, "Sr–Te": 3.26, "Sr–Br": 3.28}, "neighbours": {"Sr1": "1 Ge at 3.01 Å, 2 Te at 3.26 Å and 3 Br (2 at 3.29 and 1 at 3.54 Å)", "Sr2": "2 Ge at 3.09 Å, 3 Br (1 at 3.28 and 2 at 3.45 Å) and 1 Te at 3.29 Å", "Ge": "6 Sr (2 at 3.01 and 4 at 3.09 Å) [octahedron, angles 82 to 98°]", "Te": "6 Sr (4 at 3.26 and 2 at 3.29 Å)", "Br1": "6 Sr (2 at 3.28 and 4 at 3.29 Å)", "Br2": "6 Sr (4 at 3.45 and 2 at 3.54 Å)"}, "lowest_mixture_of_other_formulas": [{"formula": "Sr3GeBr2", "space_group": "Immm", "share_of_atoms": 0.75, "formation_energy_eV_per_atom": -1.558, "structure_is_from": "OQMD"}, {"formula": "SrTe", "space_group": "Fm-3m", "share_of_atoms": 0.25, "formation_energy_eV_per_atom": -2.04, "structure_is_from": "the Materials Project"}], "energy_above_that_mixture_meV_per_atom": 36}, "structure": {"cell": {"a": 7.811, "b": 4.662, "c": 8.161, "beta": 110.23}, "sites": [["Sr", "2m", 0.2263, 0, 0.7666], ["Sr", "2n", 0.2211, 0.5, 0.2223], ["Ge", "1a", 0, 0, 0], ["Te", "1f", 0, 0.5, 0.5], ["Br", "1e", 0.5, 0.5, 0], ["Br", "1g", 0.5, 0, 0.5]], "relaxed_in": "r²SCAN+rVV10", "before_relaxation": {"source": "a calculated one from the Alexandria database", "space_group": "P2/m", "cell": {"a": 8.02, "b": 4.696, "c": 8.248, "beta": 110.06}, "sites": [["Sr", "2m", 0.2213, 0, 0.7666], ["Sr", "2n", 0.2177, 0.5, 0.2213], ["Ge", "1a", 0, 0, 0], ["Te", "1f", 0, 0.5, 0.5], ["Br", "1e", 0.5, 0.5, 0], ["Br", "1g", 0.5, 0, 0.5]]}}, "notes_on_the_results": {"notes": ["With a gap as narrow as this crystal's, r²SCAN+rVV10 can put the wrong valley lowest, as it does in Ge.", "Through its 2 Te and 3 Br, Sr1 shares edges with 8 Sr, and corners with 9 Sr (Sr–Te/Br–Sr 80 to 180°). Through its 1 Te and 3 Br, Sr2 shares edges with 5 Sr, and corners with 10 Sr (Sr–Te/Br–Sr 80 to 180°). That count leaves out Ge.", "The formation energy is relative to fcc Sr (ferromagnetic in r²SCAN+rVV10, unlike the real metal; the moments lower that metal by about 8 meV per Sr atom), diamond Ge, trigonal Te and solid Br₂.", "No moments survive from a start with parallel spins.", "The band gap is direct, at Γ.", "Spin–orbit coupling changes the gap by at most a third, and on average narrows the direct gaps by under a third of the least one, so the bands are taken not to be inverted by it.", "In r²SCAN+rVV10, a gap as narrow as this crystal's is often half the real one, or less."], "on_the_method": {"known_error": "On compounds with a large volume per atom in our tests, it missed measured formation enthalpies by 0.06 eV per atom and volumes by 1.7% on average. Its competing phases and elements may have used any of our builds. Put on one zero, their energies agreed within 0.13 meV per atom in nine of ten, but about one magnetic run in fifty ended in another state."}}, "run_times": {"relaxation_and_ground_state": ["The learned potential PET-MAD, first guess at the structure, which DFT may not use (8 atoms): 14 s on 4 vCPUs (AMD EPYC).", "r²SCAN+rVV10 single point, 5 runs (8 atoms): from 10 s (32 k-points, spin-polarised) to 27 s (140 k-points) on 4 vCPUs (Intel Xeon), summing to 80 s.", "r²SCAN+rVV10 relaxation (8 atoms, 72 k-points, 6 steps): 18 s on 16 vCPUs (Intel Xeon).", "r²SCAN+rVV10 single point with band energies (8 atoms, 96 k-points, bands at 137 k-points): 9 s on 16 vCPUs (Intel Xeon).", "r²SCAN+rVV10 single point with band energies (8 atoms, 96 k-points, bands at 5 k-points): 19 s on 4 vCPUs (Intel Xeon).", "r²SCAN+rVV10+SOC single point with band energies, 2 runs (8 atoms, 48 k-points): 10 s (bands at 12 k-points) and 13 s (with a search for the band edges over many further k-points) on 16 vCPUs (Intel Xeon).", "Together these used 21 vCPU-minutes."]}}